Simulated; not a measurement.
{"material": "amorphous SiO₂/largely crystalline HfO₂ with an oxide layer of 50% Ge and 50% In", "family": "dipole layers between amorphous silica and largely crystalline hafnia", "design": {"dopant": "In", "codopant": "Ge", "share": 50}, "added_cations_1e14_per_cm2": {"Ge": 3.63, "In": 3.63}, "method": "Learned potentials made this structure. NEP89 quenched the two films, and PET-MAD relaxed them, and then, with every mass set to 25 u, melted the middle of the stack at 5000 K, held it at 3200 K for 4.5 ps, cooled it to 1400 K in 9 ps and then to 100 K, and relaxed it. r²SCAN at 500 eV (PAW, Γ point, dipole correction) then relaxed it for up to 12 steps, towards 0.12 eV/Å. Atoms tagged 0 stayed where the potentials put them, and those tagged 2 moved as one body. The undoped stacks' and crystalline oxides' values were calculated beforehand in the DFT code, with the same PAW files. A threshold shift is the vacuum step of a blank, which is the same stack with a layer of HfO₂, less this stack's.", "check_against_measurements": "This method missed its check: for six elements, differences between mean shifts were 0.32 V off, where 0.25 was allowed and predicting no change gives 0.44. That supports a large change's direction, and not its size. The other quantities are unchecked. No measured shift was compared for Ge. No measured shift was compared for In.", "limits": "There is no silicon channel, gate metal or fixed charge, and the layer was put at the interface by hand. The potentials have no explicit long-range electrostatics. PET-MAD's energies favour large dipoles more than r²SCAN's do, so it probably exaggerates differences between layers. The slab's free faces can set its gap. The melt's height is fixed by an assumed volume for each oxide, which the added thickness mostly repeats.", "note": "This is one small glass. Its step scatters from glass to glass by 0.6 to 1.2 V, depending on the layer, so only the mean of many is a prediction. A state's shares are as the DFT code divides it among the atoms, and another division would give other shares.", "zero_of_the_shifts": "The blank only adds HfO₂ to HfO₂, which should shift nothing, yet its vacuum step lies 0.26 ± 0.05 V from that of the stack with no layer, for an unknown cause. So the zero of these shifts is unsure by about that much, and those from the blank were mostly more negative than the measured ones. This layer's mean shift is negative from the blank and positive from the stack with no layer, so the calculation doesn't show which way it moves a threshold.", "threshold_shift_of_all_cells_V": {"mean": -0.031, "standard_error": 0.067, "cells": 126, "mean_from_the_stack_with_no_layer": 0.234}, "r2SCAN": {"vacuum_step_hafnia_less_silica_eV": -1.112, "slab_gap_eV": 3.231, "highest_filled_state_shares": {"O": 0.96, "Si": 0.0, "Hf": 0.04, "Ge": 0.0, "In": 0.0}, "lowest_empty_state_shares": {"O": 0.57, "Si": 0.04, "Hf": 0.06, "Ge": 0.08, "In": 0.25}, "threshold_shift_V": -0.447, "largest_force_left_eV_per_angstrom": 0.108, "dopants": {"Ge": {"effective_coordination_number": 3.94, "oxygen_bond_angstrom": 1.749, "share_of_its_oxygens_on_Si": 0.53, "share_of_its_oxygens_on_Hf": 0.4}, "In": {"effective_coordination_number": 4.35, "oxygen_bond_angstrom": 2.099, "share_of_its_oxygens_on_Si": 0.47, "share_of_its_oxygens_on_Hf": 0.59}}, "Si_O_Si_bridges": 40, "oxygens_on_one_Si": 16, "O_O_bonds": 0}, "structure_from_the_learned_potentials": {"cell_angstrom": [10.5, 10.5, 29.0], "elements": "O O Si O O O O Si Si O O Si O O O Si O O Si Si Si O O Si O O O Si O O Si Si O O O O O Si Si O O O Si Si O O Si O O Si O O O O O O O O O Si O Si Si O O O O Si Si O O Si O Hf O Hf O Hf Hf O O Hf Hf O O O O Hf O O O O O O O Hf O Hf O Hf O Hf O O Hf O O Hf O O O Hf O Hf O O O O O Hf O O O Hf O O O O Hf Hf O Hf Hf Hf O O O Hf O O O O O Hf O O Ge O In O Ge In O O O O O Ge In Ge O O O O In O", "tags": "0111010001010011100100100000110011000100101011101110101000011010111101111122111211212222112221121111121221112222222211111211121212211212222112221111111111111111111111", "positions_angstrom": [[2.293, 9.936, 7.174], [7.942, 10.465, 9.794], [5.366, 10.286, 12.143], [2.897, 5.061, 11.0], [10.026, 10.475, 7.379], [1.825, 0.214, 13.38], [7.614, 9.796, 6.07], [3.198, 8.731, 6.58], [0.568, 2.601, 8.647], [5.538, 1.121, 13.074], [9.346, 1.275, 5.282], [1.557, 0.907, 14.842], [1.461, 1.271, 8.655], [9.196, 4.045, 5.414], [6.548, 3.544, 12.198], [7.012, 6.816, 9.42], [6.452, 9.176, 12.572], [6.15, 9.936, 8.226], [1.002, 10.329, 8.073], [7.48, 4.78, 11.793], [3.392, 6.002, 7.456], [3.493, 7.612, 7.732], [7.646, 5.662, 13.185], [0.441, 7.893, 5.779], [5.853, 1.203, 6.264], [0.282, 7.858, 7.421], [1.754, 5.787, 7.522], [6.083, 5.442, 6.721], [8.389, 7.615, 8.904], [5.549, 0.473, 10.676], [0.398, 6.431, 8.231], [9.341, 2.633, 6.203], [6.97, 5.667, 10.558], [3.736, 2.722, 10.074], [2.081, 8.043, 5.507], [0.166, 2.857, 7.105], [4.703, 9.292, 6.098], [2.999, 4.074, 9.679], [6.062, 10.117, 6.609], [10.09, 9.16, 5.198], [7.06, 3.77, 15.019], [6.029, 2.026, 8.725], [2.47, 9.356, 12.792], [9.2, 10.286, 5.974], [0.937, 9.44, 9.43], [1.463, 3.823, 9.199], [8.148, 8.852, 10.015], [9.614, 5.577, 7.636], [8.695, 1.714, 12.3], [2.994, 4.906, 12.623], [9.864, 2.368, 9.775], [6.267, 6.156, 8.164], [3.87, 9.698, 12.059], [4.55, 5.86, 6.255], [2.876, 1.002, 15.769], [10.116, 6.56, 5.268], [7.469, 5.895, 5.948], [5.995, 3.833, 6.725], [8.076, 2.392, 7.183], [6.46, 0.543, 9.349], [6.486, 10.189, 15.061], [9.087, 5.544, 6.059], [9.562, 2.717, 11.349], [3.85, 4.76, 8.426], [9.451, 8.679, 10.982], [1.467, 8.517, 11.821], [6.635, 8.183, 10.287], [0.489, 8.351, 10.51], [6.465, 2.39, 7.207], [8.918, 4.218, 11.348], [0.547, 6.853, 9.801], [8.118, 5.027, 14.596], [6.391, 4.429, 20.187], [6.252, 0.316, 16.935], [4.64, 0.497, 21.792], [8.132, 1.758, 23.371], [5.763, 7.551, 14.783], [0.852, 5.714, 19.655], [2.968, 2.096, 17.49], [6.378, 2.91, 23.8], [5.358, 8.934, 17.256], [1.878, 5.736, 16.723], [9.878, 4.344, 22.269], [0.933, 2.413, 14.759], [4.64, 5.746, 21.787], [9.885, 0.468, 23.746], [1.129, 0.502, 21.788], [4.634, 7.006, 23.368], [9.749, 7.014, 19.371], [7.905, 5.994, 15.879], [9.888, 8.159, 23.798], [8.136, 8.474, 21.985], [4.637, 8.473, 21.98], [4.835, 6.979, 18.773], [7.914, 3.764, 17.833], [4.633, 1.759, 23.371], [6.677, 1.795, 19.896], [4.657, 5.079, 19.48], [9.563, 1.676, 18.999], [5.875, 6.981, 16.904], [6.425, 9.189, 20.091], [1.13, 1.759, 23.37], [0.267, 4.958, 17.788], [1.129, 3.226, 21.979], [1.132, 7.01, 23.365], [7.772, 10.387, 18.07], [4.427, 3.216, 18.714], [9.579, 0.7, 17.212], [6.389, 0.468, 23.743], [4.632, 3.22, 21.976], [2.882, 5.717, 23.731], [9.885, 9.596, 22.272], [8.128, 5.752, 21.788], [2.881, 4.34, 22.266], [8.13, 3.225, 21.981], [1.124, 5.75, 21.785], [2.641, 1.77, 19.705], [2.84, 9.54, 20.045], [0.691, 6.822, 15.623], [1.256, 0.336, 19.681], [2.789, 4.745, 20.194], [2.882, 8.156, 23.797], [2.127, 6.639, 18.423], [4.753, 1.769, 20.024], [9.813, 4.297, 20.181], [6.383, 5.717, 23.744], [8.148, 1.404, 15.946], [6.382, 8.158, 23.802], [4.686, 8.951, 19.222], [6.388, 9.592, 22.274], [8.14, 0.501, 21.79], [8.531, 8.736, 19.19], [8.265, 2.96, 19.728], [6.381, 4.343, 22.271], [10.032, 9.696, 20.152], [9.88, 2.91, 23.798], [2.882, 0.467, 23.739], [8.134, 7.006, 23.372], [2.881, 2.908, 23.796], [1.179, 0.964, 17.782], [7.496, 7.32, 18.028], [1.135, 8.476, 21.974], [9.879, 5.718, 23.741], [2.886, 9.592, 22.272], [9.564, 4.326, 14.43], [3.561, 3.496, 13.086], [0.539, 3.702, 13.672], [3.774, 6.56, 16.01], [10.22, 8.525, 15.55], [4.654, 0.466, 18.456], [6.5, 3.61, 16.751], [7.415, 1.819, 13.931], [0.501, 2.968, 12.098], [2.877, 8.491, 14.126], [3.986, 6.151, 13.054], [0.278, 0.044, 15.453], [8.603, 8.365, 14.304], [6.97, 8.776, 14.182], [8.886, 5.749, 17.799], [3.992, 7.194, 14.414], [5.61, 5.008, 17.329], [9.763, 9.177, 17.496], [1.601, 5.091, 13.506], [5.521, 2.196, 16.588], [4.796, 2.621, 11.749], [2.515, 3.821, 16.81]]}, "structure_after_r2SCAN": {"cell_angstrom": [10.5, 10.5, 29.0], "elements": "O O Si O O O O Si Si O O Si O O O Si O O Si Si Si O O Si O O O Si O O Si Si O O O O O Si Si O O O Si Si O O Si O O Si O O O O O O O O O Si O Si Si O O O O Si Si O O Si O Hf O Hf O Hf Hf O O Hf Hf O O O O Hf O O O O O O O Hf O Hf O Hf O Hf O O Hf O O Hf O O O Hf O Hf O O O O O Hf O O O Hf O O O O Hf Hf O Hf Hf Hf O O O Hf O O O O O Hf O O Ge O In O Ge In O O O O O Ge In Ge O O O O In O", "tags": "0111010001010011100100100000110011000100101011101110101000011010111101111122111211212222112221121111121221112222222211111211121212211212222112221111111111111111111111", "positions_angstrom": [[2.293, 9.936, 7.174], [7.92, 10.48, 9.809], [5.375, 10.3, 12.109], [2.891, 5.082, 10.947], [10.026, 10.475, 7.379], [1.866, 0.264, 13.222], [7.614, 9.796, 6.07], [3.198, 8.731, 6.58], [0.568, 2.601, 8.647], [5.514, 1.135, 13.042], [9.346, 1.275, 5.282], [1.585, 0.89, 14.712], [1.461, 1.271, 8.655], [9.196, 4.045, 5.414], [6.612, 3.507, 12.008], [7.074, 6.834, 9.365], [6.553, 9.263, 12.468], [6.15, 9.936, 8.226], [1.002, 10.329, 8.073], [7.566, 4.748, 11.69], [3.392, 6.002, 7.456], [3.493, 7.612, 7.732], [7.657, 5.639, 13.074], [0.441, 7.893, 5.779], [5.853, 1.203, 6.264], [0.282, 7.858, 7.421], [1.754, 5.787, 7.522], [6.083, 5.442, 6.721], [8.393, 7.702, 8.824], [5.505, 0.488, 10.642], [0.398, 6.431, 8.231], [9.341, 2.633, 6.203], [7.161, 5.639, 10.431], [3.695, 2.71, 10.069], [2.081, 8.043, 5.507], [0.166, 2.857, 7.105], [4.703, 9.292, 6.098], [2.982, 4.069, 9.66], [6.062, 10.117, 6.609], [10.09, 9.16, 5.198], [7.051, 3.748, 14.874], [6.029, 2.026, 8.725], [2.487, 9.361, 12.731], [9.2, 10.286, 5.974], [0.93, 9.437, 9.424], [1.444, 3.832, 9.191], [8.138, 8.869, 10.006], [9.614, 5.577, 7.636], [8.719, 1.668, 12.24], [3.001, 4.958, 12.566], [9.849, 2.339, 9.729], [6.267, 6.156, 8.164], [3.924, 9.61, 12.034], [4.55, 5.86, 6.255], [2.916, 0.968, 15.616], [10.116, 6.56, 5.268], [7.469, 5.895, 5.948], [5.995, 3.833, 6.725], [8.076, 2.392, 7.183], [6.445, 0.549, 9.345], [6.585, 10.167, 14.962], [9.087, 5.544, 6.059], [9.606, 2.662, 11.312], [3.85, 4.76, 8.426], [9.44, 8.675, 10.97], [1.472, 8.502, 11.794], [6.653, 8.144, 10.281], [0.476, 8.349, 10.501], [6.465, 2.39, 7.207], [9.033, 4.188, 11.357], [0.53, 6.849, 9.799], [8.124, 4.992, 14.476], [6.388, 4.364, 20.012], [6.277, 0.28, 16.836], [4.66, 0.453, 21.611], [8.152, 1.715, 23.19], [5.785, 7.561, 14.638], [0.888, 5.665, 19.481], [3.002, 2.065, 17.336], [6.398, 2.866, 23.618], [5.403, 8.898, 17.109], [1.931, 5.7, 16.562], [9.898, 4.301, 22.087], [0.94, 2.39, 14.691], [4.659, 5.703, 21.605], [9.905, 0.425, 23.564], [1.149, 0.459, 21.606], [4.654, 6.963, 23.187], [9.811, 6.985, 19.218], [7.924, 5.968, 15.753], [9.908, 8.116, 23.616], [8.155, 8.431, 21.803], [4.657, 8.43, 21.798], [4.891, 6.947, 18.622], [7.912, 3.733, 17.676], [4.653, 1.715, 23.19], [6.702, 1.725, 19.655], [4.666, 5.044, 19.299], [9.59, 1.652, 18.823], [5.925, 6.946, 16.764], [6.45, 9.144, 19.918], [1.15, 1.716, 23.188], [0.319, 4.909, 17.612], [1.149, 3.183, 21.797], [1.151, 6.966, 23.183], [7.824, 10.332, 17.908], [4.46, 3.17, 18.546], [9.614, 0.665, 17.053], [6.409, 0.425, 23.561], [4.652, 3.177, 21.795], [2.902, 5.673, 23.549], [9.905, 9.553, 22.09], [8.148, 5.709, 21.606], [2.901, 4.296, 22.084], [8.15, 3.182, 21.799], [1.144, 5.706, 21.603], [2.681, 1.711, 19.535], [2.855, 9.488, 19.878], [0.714, 6.76, 15.476], [1.28, 0.292, 19.503], [2.808, 4.68, 20.017], [2.902, 8.113, 23.615], [2.191, 6.584, 18.269], [4.782, 1.744, 19.869], [9.826, 4.261, 19.997], [6.403, 5.674, 23.563], [8.206, 1.428, 15.832], [6.402, 8.115, 23.62], [4.703, 8.9, 19.071], [6.408, 9.549, 22.092], [8.16, 0.458, 21.608], [8.562, 8.69, 19.04], [8.276, 2.913, 19.554], [6.401, 4.3, 22.089], [10.055, 9.662, 19.981], [9.9, 2.867, 23.616], [2.902, 0.424, 23.557], [8.154, 6.963, 23.191], [2.901, 2.865, 23.615], [1.21, 0.927, 17.612], [7.535, 7.262, 17.908], [1.154, 8.433, 21.793], [9.899, 5.675, 23.559], [2.905, 9.549, 22.09], [9.557, 4.26, 14.317], [3.659, 3.602, 13.066], [0.55, 3.66, 13.584], [3.804, 6.568, 15.895], [10.278, 8.478, 15.405], [4.672, 0.413, 18.312], [6.496, 3.583, 16.598], [7.45, 1.759, 13.862], [0.563, 2.868, 12.034], [2.858, 8.556, 14.115], [3.909, 6.275, 12.933], [0.32, -0.003, 15.294], [8.645, 8.291, 14.184], [7.031, 8.756, 14.058], [8.936, 5.697, 17.654], [4.0, 7.264, 14.328], [5.594, 4.979, 17.152], [9.806, 9.124, 17.338], [1.588, 5.063, 13.423], [5.547, 2.146, 16.439], [4.809, 2.647, 11.714], [2.566, 3.787, 16.652]]}, "run_times": ["melt and quench of 2 cells with the learned potential PET-MAD, 64 runs (166 atoms): 2,093 to 8,731 s each on 4 vCPUs (AMD EPYC, Intel Xeon).", "r²SCAN relaxation, 128 runs (166 atoms): 123 to 1,197 s each on 16 vCPUs (AMD EPYC, Intel Xeon).", "HSE06 single point, 4 runs (166 atoms): 577 to 977 s each on 16 vCPUs (AMD EPYC, Intel Xeon)."]}